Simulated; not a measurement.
{"formula": "BaSrCuGe3", "space_group": "Fmmm", "property": "Bader charges", "method": {"name": "r²SCAN, with Bader's analysis of the density", "program": "our DFT code", "known_error": "In our tests on over 100 crystals, our DFT code's and VASP's mean charges of an element differed by 0.01 e in the median, and by about 0.3 e at most, in perchlorates, where our DFT code's match a calculation with all the electrons."}, "notes": ["Sites are numbered by element in the order of the structure's list, and are given only where an element's atoms differ by 0.05 e or more.", "A Bader charge is not an oxidation state: in a salt it's usually smaller, and in an alloy it also counts how the atoms share the space.", "Our own script averages the atoms' charges, and gives any maximum of the density on a bond between two like atoms of a non-metal or metalloid to those atoms.", "Electrons between the atoms, as in an electride, count as an atom's unless the density has a maximum there."], "structure": {"cell": {"a": 8.49, "b": 9.649, "c": 14.846}, "sites": [["Ba", "8f", 0.25, 0.25, 0.25], ["Sr", "8h", 0, 0.2409, 0], ["Cu", "8i", 0, 0, 0.334], ["Ge", "8i", 0, 0, 0.1672], ["Ge", "16n", 0.2412, 0, 0.4167]], "relaxed_in": "r²SCAN", "starting_structure": "a calculated one from the Open Quantum Materials Database"}, "values": {"mean_charges_e": {"Ba": 1.24, "Sr": 1.39, "Cu": -0.31, "Ge": -0.77}, "charges_of_unlike_sites_e": {"Ge1": -0.82, "Ge2": -0.75}, "mean_basin_volumes_Å3": {"Ba": 27.2, "Sr": 20.8, "Cu": 20.2, "Ge": 27.9}}, "ground_state": {"method": "r²SCAN", "program": "our DFT code", "energy_above_hull_meV_per_atom": 17, "magnetic_order": "none"}, "notes_on_the_results": {"notes": ["The remaining notes are on the crystal's structure and ground state.", "Another structure of this formula, one from OQMD in space group Fmmm too but with its atoms arranged differently, lies 17 meV per atom below the crystal."]}, "run_times": {"this_property": ["Our DFT code, r²SCAN single point with Bader charges (12 atoms, 288 k-points): 22 s on 16 vCPUs (Intel Xeon)."]}}